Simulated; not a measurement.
{"what": "the F 1s, Ti 2p and N 1s XPS lines at a defect", "defect": "F in place of N", "place": "1.0 Å inside the electrode from interface 1", "stack": "orthorhombic Hf₀.₅Zr₀.₅O₂ between TiN(111) electrodes with 5.6 more O per nm²", "series": ["XPS lines: The electrode's outermost N site at interface 1, in a stack of orthorhombic Hf₀.₅Zr₀.₅O₂ between TiN(111) electrodes with 5.6 more O per nm², by what takes it"], "model": "The clean cell has 374 atoms and an area of 160 Å², with sides of 15.2 and 10.5 Å. It repeats the electrode and the oxide with no vacuum, so it's a shorted capacitor with two interfaces, whose outer planes of metal are 18.1 Å apart. The electrode is 7 atomic planes of rock-salt TiN(111), ending in Ti. It's strained by +1.6% and +1.3% in the plane, to fit the oxide, which has r²SCAN's lattice. The oxide has 9 O atoms beyond its formula for each interface. Its interior is polarised across the layers, from interface 2 towards interface 1, and its planes of Hf and Zr alternate. From interface 1 to 2, its planes of 12 cations have 20, 24, 25, 24, 24, 24 and 21 O atoms before, between and after them. The oxide's first layer at interface 1 is polarised the other way, which makes a head-to-head wall about 5 Å in, with an extra O atom. The learned potential PET-MAD annealed its faces from 2200 K, with springs that kept the electrode whole and the layers from mixing. r²SCAN took the lowest of 3 such stacks, tried 14 local disturbances on it (none of the last round lowered it by over 0.06 eV), and relaxed its atoms and period. It is one model, and a real interface has many structures. The Zr atoms at the head-to-head wall can trap electrons, which then count in the charge state of a defect beside them.", "method": "XPS binding energies by ΔSCF in VASP 6.6.1, with plane waves to 420 eV and PAW potentials, in the meta-GGA r²SCAN, the meta-GGA LAK and the GGA PBEsol, each self-consistent. A binding energy is the total energy with one core electron taken from one atom, less the ground state's, with the atoms held. The valence electrons relax about the hole. The hole is spherical and has no spin, and the other core electrons are frozen, so there are no multiplets, spin–orbit splittings, satellites or widths. The structures were relaxed beforehand in our DFT code's r²SCAN. The runs have the one k-point (¼, ¼, 0), 0.2 eV of Gaussian smearing and no spin. The electron goes to the Fermi level, so the cell stays neutral. The hole's periodic images are removed by this study's own model of a Gaussian charge between grounded plates, with the oxide's calculated optical permittivity. The metal's electrons screen the hole, partly on its own atom, whose gain is counted in the bands within about 1 eV of the Fermi level. Holes are made only in the metal and within about 5.5 Å of it, since in so small a cell a further one and its images can pull the oxide's conduction band down to the Fermi level. The defect has the lowest form that a search found near its site, from starts that were built by rule or proposed by learned potentials. It's named as it was built, and its bonds show what it became. Only a few of the added and near atoms have a hole. Most near ones were picked for a bond to an added atom or for the largest change of their potential in our DFT code, so they aren't typical. The Fermi level sets its charge. Its own images are removed by that model too, with the static permittivity and a charge that is fitted to the far atoms' levels. The PAW files are F, Hf_sv_GW, N, O, Ti_sv and Zr_sv. Where mixing didn't settle, a run went on by direct minimisation, and any error from FEXCP is that first try's.", "known_errors": "Against measurements, this study's HSE06 values (r²SCAN's at metals) were off on average by 0.32 eV (28.4%) in 55 shifts of atoms at interfaces or defects (with the right sign in 50 of the 51 of 0.3 eV or more), 0.33 eV (12.1%) in 16 shifts between layers (with the right sign in 16 of the 16 of 0.3 eV or more) and 0.42 eV (42% of a typical shift of 1 eV) in 38 lines counted from another element's or from a metal's Fermi level. Our marks are 25% with nine right signs in ten for each of the first two groups, and 0.5 eV for the third. By those, the first misses. Without GeO₂'s values, whose miss led us to change Ge's PAW file, the first group was 0.29 eV (26.6%) off, and the first misses. 49 more measured values have no calculated one. A measured peak's assignment to a bonding is itself often inferred, and some were measured on another shell, as Ga's and Ge's 3d. As a test of the frozen core, HSE06's shifts between gas molecules were set against all-electron ΔSCF in PySCF: F 1s was, on average over 9 shifts, 0.05 eV (3%) off, mostly too large; Ti 2p was, in one shift, 0.29 eV (7%) too large; N 1s was, on average over 5 shifts, 0.07 eV (2%) off. The oxide's binding energies include this model's interface dipole, and are probably too high: against 18 measurements, such stacks' barriers for electrons in our DFT code's HSE06 were 0.8 eV off on average (25%) with oxidised interfaces and 1.3 eV (42%) with stoichiometric ones, mostly too low. In r²SCAN, in two stacks on Ru, a 4 × 4 mesh of k-points lowered the metal's line by 0.12 to 0.13 eV, which can be most of a metal atom's shift, and six of the oxide's by up to 0.06 eV (6% of a shift of 1 eV). In four stacks, twice the area moved eight of the oxide's lines by −0.07 to +0.12 eV. It raised most those whose hole draws part of an electron into the oxide, as happens where the barrier is low. ", "notes": ["The oxide's first layer at interface 1 is polarised the other way, which makes a head-to-head wall about 5 Å in, with an extra O atom. The Zr atoms at the head-to-head wall can trap electrons, which then count in the charge state of a defect beside them."], "conventions": "A shift is positive where the binding energy is higher, and counts from a layer's mean line in the clean stack: Ti 2p and N 1s from that of the electrode. A mean line is that of the layer's regular inner atoms, with their mean initial state and the mean screening of up to three of them. In the oxide they are those 3 to 5.5 Å from the metal, which screens them more than it would a thick film, and so unevenly that this zero is uncertain by a few tenths of an eV. A shift's initial-state part is that of the core's Kohn–Sham level in the ground state, and its final-state part is the rest, which comes from how the hole is screened. Each binding energy is calculated as a difference from the same line in a gas, and put on an absolute scale by the measured F 1s at 694.23 eV in HF (as given in Huang, J. Chem. Theory Comput., 20, 7990, 2024), Ti 2p₃/₂ at 465.4 eV in TiCl₄ (as given in Kahk, Faraday Discuss., 236, 364, 2022) and N 1s at 405.56 eV in NH₃ (as given in Huang, J. Chem. Theory Comput., 20, 7990, 2024). A shift uses no measured value. Bader charges are our DFT code's, in r²SCAN, without the hole. Atoms keep their numbers in the clean stack. A depth counts from the plane that divides two layers, which an interface's own atoms can lie on either side of. Added atoms follow the last. A change is an atom's binding energy with the defect, less its own in the clean stack. Places in Å count from the defect's centre, with z across the layers.", "mean_lines_of_the_clean_stack": [{"line": "Ti 2p", "layer": "electrode", "inner_atoms": 40, "of_which_a_hole_counts_in_the_mean": 1, "shift_eV": "the zero", "Ti 2p₃/₂ binding energy from the Fermi level, eV": {"r²SCAN": 455.15, "LAK": 455.02, "PBEsol": 455.59}, "standard_deviation_of_their_initial_state_shifts_in_PBEsol_eV": 0.03}, {"line": "N 1s", "layer": "electrode", "inner_atoms": 20, "of_which_a_hole_counts_in_the_mean": 1, "shift_eV": "the zero", "N 1s binding energy from the Fermi level, eV": {"r²SCAN": 396.98, "LAK": 396.9, "PBEsol": 397.24}, "standard_deviation_of_their_initial_state_shifts_in_PBEsol_eV": 0.02}], "the_same_atoms_in_the_clean_stack": [{"atom": "Ti123", "place": "in the electrode's outer plane at interface 1", "bonds_angstrom": {"N102": 2.053, "N103": 2.067, "N118": 2.07, "O145": 2.166, "O141": 2.172, "O144": 2.293}, "bader_charge": 1.76, "Ti 2p shift, eV": {"r²SCAN": -0.2, "LAK": -0.22, "PBEsol": -0.16}, "parts_of_PBEsol's_shift_eV": {"initial_state": 0.06, "final_state": -0.22}, "Ti 2p₃/₂ binding energy from the Fermi level, eV": {"r²SCAN": 454.95, "LAK": 454.8, "PBEsol": 455.43}}, {"atom": "N101", "place": "1.1 Å into the electrode from the electrode's outer plane at interface 1", "bonds_angstrom": {"Ti138": 2.067, "Ti121": 2.068, "Ti122": 2.083, "Ti83": 2.105, "Ti99": 2.12, "Ti81": 2.13}, "bader_charge": -1.9, "N 1s shift, eV": {"r²SCAN": 0.63, "LAK": 0.64, "PBEsol": 0.58}, "parts_of_PBEsol's_shift_eV": {"initial_state": 0.45, "final_state": 0.13}, "N 1s binding energy from the Fermi level, eV": {"r²SCAN": 397.61, "LAK": 397.54, "PBEsol": 397.82}}], "with_the_defect": [{"place": "1.0 Å into the electrode from the electrode's outer plane at interface 1", "new_bonds_angstrom": {"Ti81–F375": 2.42, "Ti84–F375": 2.45, "Ti85–F375": 2.4, "Ti122–F375": 2.23, "Ti123–F375": 2.22, "Ti127–F375": 2.19}, "atoms_with_a_hole": [{"atom": "F375", "which": "added", "place": "1.0 Å into the electrode from the electrode's outer plane at interface 1", "bonds_angstrom": {"Ti127": 2.191, "Ti123": 2.218, "Ti122": 2.226, "Ti85": 2.402, "Ti81": 2.417, "Ti84": 2.452}, "bader_charge": -0.9, "F 1s binding energy from the Fermi level, eV": {"r²SCAN": 687.2, "LAK": 687.34, "PBEsol": 686.85}}, {"atom": "Ti123", "which": "bonded to the added F", "place": "in the electrode's outer plane at interface 1", "bonds_angstrom": {"N118": 2.066, "O141": 2.068, "N103": 2.069, "O145": 2.171, "F375": 2.218, "O144": 2.288}, "bader_charge": 1.63, "Ti 2p shift, eV": {"r²SCAN": -0.52, "LAK": -0.58, "PBEsol": -0.41}, "parts_of_PBEsol's_shift_eV": {"initial_state": -0.15, "final_state": -0.26}, "Ti 2p₃/₂ binding energy from the Fermi level, eV": {"r²SCAN": 454.63, "LAK": 454.44, "PBEsol": 455.18}, "change_eV": {"r²SCAN": -0.32, "LAK": -0.36, "PBEsol": -0.25}, "parts_of_PBEsol's_change_eV": {"initial_state": -0.2, "final_state": -0.05}}, {"atom": "N101", "which": "3.0 Å from the defect's centre", "place": "1.1 Å into the electrode from the electrode's outer plane at interface 1", "bonds_angstrom": {"Ti138": 2.054, "Ti121": 2.063, "Ti122": 2.07, "Ti83": 2.09, "Ti81": 2.092, "Ti99": 2.109}, "bader_charge": -1.95, "N 1s shift, eV": {"r²SCAN": 0.87, "LAK": 0.89, "PBEsol": 0.8}, "parts_of_PBEsol's_shift_eV": {"initial_state": 0.61, "final_state": 0.19}, "N 1s binding energy from the Fermi level, eV": {"r²SCAN": 397.85, "LAK": 397.78, "PBEsol": 398.03}, "change_eV": {"r²SCAN": 0.24, "LAK": 0.25, "PBEsol": 0.21}, "parts_of_PBEsol's_change_eV": {"initial_state": 0.16, "final_state": 0.05}}], "near_atoms_angstrom": {"F375": [0.0, 0.0, 0.0], "Ti127": [1.66, 1.0, 1.03], "Ti123": [-1.69, 0.97, 1.07], "Ti122": [0.04, -1.96, 1.06], "Ti85": [0.01, 1.9, -1.46], "Ti81": [-1.64, -1.01, -1.46], "Ti84": [1.7, -1.01, -1.45], "O361": [1.5, -0.82, 2.14], "O145": [-0.02, 1.76, 2.21], "N118": [-2.99, -0.05, -0.17], "N103": [-1.48, 2.61, -0.17], "N107": [1.51, 2.61, -0.21], "N106": [3.02, -0.08, -0.13], "N101": [-1.49, -2.63, -0.16], "N105": [1.54, -2.63, -0.18], "N67": [1.52, 0.82, -2.52], "N63": [-1.48, 0.84, -2.56]}, "PBEsol's initial-state changes of the near atoms' lines, with no hole, eV": {"Ti127 2p": -0.09, "Ti123 2p": -0.2, "Ti122 2p": -0.12, "Ti85 2p": 0.06, "Ti81 2p": 0.01, "Ti84 2p": 0.02, "O361 1s": 0.03, "O145 1s": 0.05, "N118 1s": 0.01, "N103 1s": 0.1, "N107 1s": 0.1, "N106 1s": 0.06, "N101 1s": 0.16, "N105 1s": 0.09, "N67 1s": 0.17, "N63 1s": 0.15}}], "agreement_of_the_functionals_on_the_changes": {"margin": 0.1, "all methods": {"on_each_atom's_sign": {"agree": 2, "disagree": 0}, "on_each_pair's_order": {"agree": 1, "disagree": 0}}, "LAK against r²SCAN": {"on_each_atom's_sign": {"agree": 2, "disagree": 0}, "on_each_pair's_order": {"agree": 1, "disagree": 0}, "mean_difference": -0.015, "mean_absolute_difference_as_percent_of_the_mean_size": 8.9, "mean_absolute_difference_in_changes_between_atoms_as_percent_of_their_mean_size": 8.9}, "PBEsol against r²SCAN": {"on_each_atom's_sign": {"agree": 2, "disagree": 0}, "on_each_pair's_order": {"agree": 1, "disagree": 0}, "mean_difference": 0.02, "mean_absolute_difference_as_percent_of_the_mean_size": 17.9, "mean_absolute_difference_in_changes_between_atoms_as_percent_of_their_mean_size": 17.9}}, "median minutes for one hole on 32 CPUs, with each functional starting from the last one's orbitals": {"PBEsol": 20.1, "r²SCAN": 19.3, "LAK": 18.8}, "run_times": ["single points of the ground state in VASP, in PBEsol, then r²SCAN, then LAK, 2 runs (374 atoms): 3,246 to 4,543 s each on 32 vCPUs (AMD EPYC).", "single points with a core hole in VASP, in PBEsol, then r²SCAN, then LAK, 7 runs (374 atoms): 2,708 to 5,229 s each on 32 vCPUs (AMD EPYC, Intel Xeon)."]}